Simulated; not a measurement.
{"subject": "Diffusion of one Ru adatom on bare ZrN(100)", "series": ["Adatoms on bare ZrN(100), in which the adatom changes", "Ru adatoms on bare faces of compounds and semiconductors, in which the substrate changes"], "substrate": "The cell has Zr₃₆N₃₆ and one adatom, in 9.71 × 9.71 Å at 90°, and is 22.4 Å high. The slab was cut from the bulk crystal, with 4 atomic layers. The lowest 2 are held at the bulk's places. Its lattice constants are r²SCAN+rVV10's. The clean slab was relaxed in each semilocal method, also from one random shake, which found nothing lower by over 0.02 eV.", "method": {"r²SCAN+rVV10": "Plane-wave PAW in the DFT code, with a cutoff of 510 eV (the middle of a smooth one), 3 × 3 k-points centred on Γ, Gaussian smearing of 0.15 eV extrapolated to zero, and a dipole correction. Spin is collinear, with a free moment. Each site and saddle is converged to 0.03 eV/Å on DFT's own forces, and each saddle's DFT curvature along its path is negative or nearly zero, unless a doubt says otherwise. Forces had an SCF tolerance of 1e-6 eV an atom, which is looser than the default. Each energy had the default, and the program's search for lower electronic states.", "rev-vdW-DF2": "Converged in the same way in the same cell, with a cutoff of 510 eV. Its points began at r²SCAN+rVV10's, and it had no search of its own for other sites or paths.", "RPBE": "Converged in the same way in the same cell, with a cutoff of 510 eV. Its points began at r²SCAN+rVV10's, and it had no search of its own for other sites or paths.", "search": "The learned potential PET-MAD-S v1.6.0, corrected to this case's 12 r²SCAN+rVV10 points, proposed the structures. From 6 unlike places it found 1 site and traced 1 path between sites. Exchange with the surface's atoms isn't covered. Every energy here is DFT's, but which sites a saddle joins, and the stability of each point in other directions, rest on that corrected potential.", "left_out": "The energies have no zero-point or thermal part, and no spin–orbit coupling. The cell is neutral, and the surface has no defects but those named."}, "known_errors": ["Against 87 measured barriers on flat faces, mostly of metals, r²SCAN+rVV10's median error is 26% (0.08 eV), more often too high than too low, which misses our mark of 20%. Between cases that share an adatom or a substrate and differ by over 0.1 eV, it has the right order in 169 of 186 pairs, with a mean error of 47% of the mean difference. The measurements have errors too, and those of different laboratories sometimes differ severalfold. Only 9 of them aren't on metals (Ge(001), Si(001), TiO2(110), graphene), and there the median error is 31% (0.09 eV), or 26% in PBEsol.", "Against 26 measured adsorption energies of metal atoms, nearly all on metals, r²SCAN+rVV10's median error is 26% (0.53 eV; always guessing the measured median gives 15%), and it binds too strongly in 21. That misses our mark of 10%.", "A harder search from other starts, begun on another potential, was made for 19 random cases of this sort (4 slower ones, on the less symmetric faces above all, had not ended, and may do worse). It changed 1 of 18 barriers by over 0.03 eV (+0.12 eV), and 3 more had a value in only one of the searches. Rearranged structures are only met by chance, and it met one over 0.1 eV below the usual search's lowest in 4 of those cases. In one its lowest site was 0.1 eV (3%) lower.", "Thicker or wider slabs of this sort weren't tried with an adatom."], "meanings": "An adsorption energy is from the clean slab and the free atom, and is negative where the atom binds. A barrier for hopping is the highest saddle on the lowest route that was found from the adatom's lowest site to a copy of it, less that site's energy. A structure counts as rearranged, and not as a site, if an atom of the slab has left its place, or if the adatom lies over 2 Å below where it would touch the slab from above (by covalent radii).", "doubts": ["Some of these results are doubtful; see the notes after them."], "energies_eV": {"barrier for hopping, in the easiest direction": {"r²SCAN+rVV10": 1.114, "rev-vdW-DF2": 1.19, "RPBE": 1.195}, "adsorption energy": {"r²SCAN+rVV10": -4.492, "rev-vdW-DF2": -4.991, "RPBE": -3.973}}, "agreement_between_methods": ["The barrier for hopping spans 0.081 eV among these 3 methods, or 7% of their mean size.", "The adsorption energy spans 1.018 eV among these 3 methods, or 23% of their mean size.", "They agree on the sign of each energy that more than one of them gives."], "rates_per_second": {"about": "At 25, 100, 250 and 400 °C, for crossing one copy of that saddle from the site that its barrier counts from, by transition-state theory with no tunnelling or recrossing. Every method takes r²SCAN+rVV10's prefactors, which treat the adatom alone, on a held slab, as a quantum harmonic oscillator. The prefactors haven't been checked against measurements, and an error of 0.1 eV in a barrier changes a rate 49-fold at 25 °C and 5.6-fold at 400 °C.", "hopping, in the easiest direction": {"prefactor": "2.5e12, 2.5e12, 2.4e12, 2.4e12 (from vibrations of 2.1, 2.1 and 7.7 THz at the site, and 3.2 and 4.3 THz across the saddle)", "r²SCAN+rVV10": "3.7e-7, 2.2e-3, 4.5e1, 1.1e4", "rev-vdW-DF2": "1.9e-8, 2.1e-4, 8.4e0, 3.0e3", "RPBE": "1.6e-8, 1.8e-4, 7.5e0, 2.7e3", "fastest_over_slowest": "23, 12, 6, 4"}}, "routes_in_r²SCAN+rVV10": {"barrier for hopping, in the easiest direction": "Routes of this height span the whole plane. On the corrected potential one of them has 1 move, of 3.2 Å, and advances by (-3.2, 0.0) Å."}, "sites_and_saddles_in_r²SCAN+rVV10": {"lowest site": {"nearest_neighbours_A": "1 N at 1.93, 4 Zr at 2.84", "height_over_the_clean_slab's_outermost_atom_A": 1.66, "most_displaced_atom_of_the_slab": "N, by 0.28 Å", "adatom's_Bader_charge_e": -0.78, "adatom's_Hirshfeld_moment_muB": 0.0, "change_in_the_work_function_eV": 0.33, "atoms_around_the_adatom_A": "Ru 0.00 0.00 0.00; N 0.00 0.00 -1.93; Zr -1.62 -1.62 -1.69; Zr -1.62 1.62 -1.69; Zr 1.62 -1.62 -1.69; Zr 1.62 1.62 -1.69; N 0.00 -3.26 -1.71; N -3.26 0.00 -1.71; N 3.26 0.00 -1.71; N 0.00 3.26 -1.71; Zr 0.00 0.00 -4.02"}, "saddle of the hop": {"energy_over_the_lowest_site_eV": 1.114, "nearest_neighbours_A": "2 Zr at 2.49", "height_over_the_clean_slab's_outermost_atom_A": 1.86, "most_displaced_atom_of_the_slab": "Zr, by 0.14 Å", "adatom's_Bader_charge_e": -0.63, "adatom's_Hirshfeld_moment_muB": 1.79, "cell's_moment_muB": 1.57, "change_in_the_work_function_eV": 0.98, "adatom's_rough_share_of_the_motion_along_the_path": 0.88, "atoms_around_the_adatom_A": "Ru 0.00 0.00 0.00; Zr 0.00 1.66 -1.86; Zr 0.00 -1.66 -1.86; N -1.68 0.00 -1.92; N 1.68 0.00 -1.92; N -1.62 3.25 -1.89; N -1.62 -3.25 -1.89; N 1.62 3.25 -1.89; N 1.62 -3.25 -1.89; Zr -3.25 1.62 -1.98; Zr -3.25 -1.63 -1.98; Zr 3.25 1.62 -1.98; Zr 3.25 -1.63 -1.98"}}, "clean_surface": {"work_function_eV": {"r²SCAN+rVV10": 2.27, "rev-vdW-DF2": 2.72, "RPBE": 2.16}, "top_layer's_d_band_centre_from_the_Fermi_level_eV": {"r²SCAN+rVV10": {"Zr": 1.39}}}, "free_atom": {"moment_muB": {"r²SCAN+rVV10": 4.0, "rev-vdW-DF2": 4.0, "RPBE": 4.0}}, "notes_on_the_results": {"doubts": ["For the lowest site, saddle of the hop and clean slab, the program warned in r²SCAN+rVV10 that some electron density remains in the middle of the vacuum.", "For the lowest site, saddle of the hop and clean slab, the program warned in rev-vdW-DF2 that some electron density remains in the middle of the vacuum.", "For the lowest site, saddle of the hop and clean slab, the program warned in RPBE that some electron density remains in the middle of the vacuum."]}, "run_times": ["r²SCAN+rVV10 relaxation of a clean slab (72 atoms): 314 s on 16 vCPUs (AMD EPYC).", "search for sites and paths on the learned potential PET-MAD-S v1.6.0 (73 atoms): 52 s on 8 vCPUs (Intel Xeon).", "r²SCAN+rVV10 single points that steer the search in the DFT code, 2 runs (73 atoms): 342 to 479 s each on 16 vCPUs (Intel Xeon).", "search for sites and paths on the learned potential PET-MAD-S v1.6.0, corrected to the DFT points so far, 2 runs (73 atoms): 198 to 313 s each on 8 vCPUs (AMD EPYC).", "r²SCAN+rVV10 points that settle a minimum, and its search for lower states, in the DFT code (73 atoms): 759 s on 16 vCPUs (Intel Xeon).", "r²SCAN+rVV10 points that settle a saddle, and its search for lower states, in the DFT code (73 atoms): 658 s on 16 vCPUs (AMD EPYC).", "r²SCAN+rVV10 single point of a clean slab, with the search for lower states, in the DFT code (72 atoms): 300 s on 16 vCPUs (AMD EPYC).", "r²SCAN+rVV10 states of a free atom in the DFT code (1 atoms): 43 s on 8 vCPUs (AMD EPYC).", "r²SCAN+rVV10 single points for the adatom's vibrations in the DFT code, 2 runs (73 atoms): 326 to 660 s each on 16 vCPUs (Intel Xeon).", "rev-vdW-DF2 relaxation of a clean slab, 2 runs (72 atoms): 18 to 188 s each on 16 vCPUs (AMD EPYC).", "rev-vdW-DF2 single point of a clean slab, with the search for lower states, in the DFT code (72 atoms): 168 s on 16 vCPUs (AMD EPYC).", "rev-vdW-DF2 states of a free atom in the DFT code (1 atoms): 30 s on 8 vCPUs (AMD EPYC).", "rev-vdW-DF2 points that settle a minimum, and its search for lower states, in the DFT code (73 atoms): 514 s on 16 vCPUs (Intel Xeon).", "rev-vdW-DF2 points that settle a saddle, and its search for lower states, in the DFT code (73 atoms): 610 s on 16 vCPUs (Intel Xeon).", "RPBE relaxation of a clean slab, 2 runs (72 atoms): 15 to 161 s each on 16 vCPUs (AMD EPYC).", "RPBE single point of a clean slab, with the search for lower states, in the DFT code (72 atoms): 232 s on 16 vCPUs (AMD EPYC).", "RPBE states of a free atom in the DFT code (1 atoms): 18 s on 8 vCPUs (AMD EPYC).", "RPBE points that settle a minimum, and its search for lower states, in the DFT code (73 atoms): 577 s on 16 vCPUs (Intel Xeon).", "RPBE points that settle a saddle, and its search for lower states, in the DFT code (73 atoms): 459 s on 16 vCPUs (Intel Xeon)."]}